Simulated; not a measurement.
{"formula": "BaMo2O2(P2O7)2", "space_group": "P2_1/c", "property": "lattice thermal conductivity", "of": {"temperature_K": 300}, "method": {"name": "the phonons' Boltzmann equation with three-phonon, four-phonon and isotope scattering but none by spins, and wave-like tunnelling between branches, on forces from r²SCAN+U", "program": "The DFT code, and phono3py 4.13, with our own scripts for the force constants, the four-phonon rates and the isotopes' scattering", "known_error": "In our test of r²SCAN near 300 K on 44 crystals that are bonded in three dimensions, it lay typically 13% above single crystals' measured values and 50% above polycrystals', and one in ten was off by a factor of 2. None of those was a metal or a magnet, or held hydrogen. Our first tests had four-phonon rates from the quartic constants alone. With this record's method, on r²SCAN's or r²SCAN+rVV10's forces from the DFT code, 68 crystals' conductivities near 300 K lay a median of 12% above their measured values, and missed them by a factor of 1.3 on average. Most of those have no molecular ion."}, "notes": ["The conductivity is a mean over directions, for the perfect lattice as it is at 0 K, whether or not that survives to this temperature.", "The force constants were fitted to the forces in 70 randomly displaced supercells, with Born charges found by perturbation theory with PBEsol+U, on the crystal as relaxed in that, with a U of 4.38 eV on Mo.", "The forces are those of the antiferromagnetic state that was calculated, at 0 K. Heat that the spins carry is left out, and so is their scattering of phonons. That scattering would lower the lattice's part, above all where the spins are disordered. In our test at 300 K, MnF₂, MnO and MnTe, and NiO and Fe₂O₃ with a U, came out at 0.7 to 1.4 times their measured conductivities, but Cr₂O₃ at 3.4 times.", "The strongest bonds set the cubic forces' share, which says little of a loosely held atom.", "The carriers' medians are weighted by the heat that each mode carries, and that of the free path needn't be the product of the other two. These medians follow whichever modes still carry the heat, so more scattering can raise them.", "Branches are counted from the lowest at each wavevector.", "The phonons' mesh has 105 wavevectors, and a listed mode's share of the heat is that of all its equivalent wavevectors together. The modes nearest Γ also stand for the longer waves that the mesh misses, so their shares, and those of the lowest frequencies, depend on the mesh.", "Tunnelling between branches is in the conductivity, and is left out of the shares of the heat and of the medians.", "The heat capacity and the diffusivity too are the vibrations' alone.", "Wavevectors q are in the reciprocal axes of the conventional cell.", "The remaining notes are on the crystal's structure and ground state.", "A real form can lie above another if it is made at high pressure or temperature. DFT can also misrank two forms, as r²SCAN puts rutile above anatase, and hcp Co above bcc.", "The gap in r²SCAN+U may be too narrow, but a U on Mo or W can also open a gap in a crystal that is really a metal.", "r²SCAN+U can choose the wrong magnetic order, or give one to a crystal that really has none.", "A U can give moments to a compound with one d electron that really has none, as it does the metal SrVO₃, and VO₂, whose ions really pair."], "caution": "The crystal's structure or ground state is in some doubt; see the notes after the results.", "values": {"conductivity_W_per_m_K": 1.3, "conductivity_by_axis_W_per_m_K": {"a": 1.8, "b": 1.3, "c": 1.2}, "principal_conductivities_W_per_m_K": [0.99, 1.3, 1.8], "isotopically_pure_conductivity_W_per_m_K": 1.3, "conductivity_in_100_nm_grains_W_per_m_K": 1.2, "conductivity_by_axis_within_one_100_nm_grain_W_per_m_K": {"a": 1.6, "b": 1.1, "c": 1.1}, "frequency_below_which_heat_is_carried_in_100_nm_grains_cm-1": {"50%": 82, "90%": 289}, "percent_of_heat_by_the_lowest_three_branches_in_100_nm_grains": 26, "lattice_thermal_diffusivity_mm2_per_s": 0.66, "isochoric_heat_capacity_MJ_per_m3_K": 2.03, "heat_carriers": {"median_free_path_nm": 3.9, "median_speed_km_per_s": 1.9, "median_lifetime_ps": 2.2, "percent_of_heat_capacity_that_carries_half_the_heat": 2.5}, "frequency_below_which_heat_is_carried_cm-1": {"50%": 71, "90%": 274}, "percent_of_heat_by_frequency_cm-1": {"0 to 50": 34, "50 to 100": 30, "100 to 150": 17, "150 to 200": 5, "200 to 250": 2, "250 to 300": 3, "300 to 350": 2, "350 to 400": 1, "400 to 450": 1, "over 450": 5}, "percent_of_heat_by_branch": {"1": 14, "2": 12, "3": 6, "4": 3, "5": 4, "6": 8, "7 to 138": 53}, "modes_that_carry_the_most_heat": [{"branch": 1, "at": "q = (0, 1/3, 0)", "equivalent_wavevectors": 2, "frequency_cm-1": 22, "speed_km_per_s": 2.4, "lifetime_ps": 23, "percent_of_heat": 3.9}, {"branch": 2, "at": "q = (0, 1/3, 0)", "equivalent_wavevectors": 2, "frequency_cm-1": 27, "speed_km_per_s": 2.7, "lifetime_ps": 14, "percent_of_heat": 3.0}, {"branch": 6, "at": "q = (1/7, 0, 0)", "equivalent_wavevectors": 2, "frequency_cm-1": 55, "speed_km_per_s": 5.0, "lifetime_ps": 5.1, "percent_of_heat": 2.9}, {"branch": 3, "at": "q = (0, 0, 1/5)", "equivalent_wavevectors": 2, "frequency_cm-1": 36, "speed_km_per_s": 3.8, "lifetime_ps": 8.0, "percent_of_heat": 2.6}, {"branch": 2, "at": "q = (1/7, 0, −1/5)", "equivalent_wavevectors": 2, "frequency_cm-1": 25, "speed_km_per_s": 2.6, "lifetime_ps": 17, "percent_of_heat": 2.5}, {"branch": 2, "at": "q = (1/7, 0, 0)", "equivalent_wavevectors": 2, "frequency_cm-1": 26, "speed_km_per_s": 2.8, "lifetime_ps": 14, "percent_of_heat": 2.4}, {"branch": 2, "at": "q = (0, 0, 1/5)", "equivalent_wavevectors": 2, "frequency_cm-1": 28, "speed_km_per_s": 2.9, "lifetime_ps": 12, "percent_of_heat": 2.4}, {"branch": 6, "at": "q = (1/7, 0, −1/5)", "equivalent_wavevectors": 2, "frequency_cm-1": 58, "speed_km_per_s": 5.2, "lifetime_ps": 4.0, "percent_of_heat": 2.4}], "heat_capacity_weighted_anharmonic_linewidth_percent_of_frequency": 2.3, "cubic_forces_at_classical_thermal_displacements_percent_of_harmonic": 13, "four_phonon_percent_of_heat_carrying_phonons_scattering": 13, "tunnelling_percent_of_conductivity": 28}, "structure": {"cell": {"a": 6.482, "b": 12.419, "c": 9.184, "beta": 123.85}, "sites": [["Ba", "2a", 0, 0, 0], ["Mo", "4e", 0.4601, 0.1895, 0.6601], ["P", "4e", 0.1238, 0.6931, 0.9338], ["P", "4e", 0.3447, 0.5556, 0.2499], ["O", "4e", 0.1547, 0.211, 0.6627], ["O", "4e", 0.1802, 0.5297, 0.3086], ["O", "4e", 0.1824, 0.5863, 0.0459], ["O", "4e", 0.1884, 0.6719, 0.8001], ["O", "4e", 0.2753, 0.7165, 0.5594], ["O", "4e", 0.326, 0.1542, 0.4516], ["O", "4e", 0.4664, 0.1474, 0.1517], ["O", "4e", 0.4938, 0.5387, 0.7419]], "relaxed_in": "r²SCAN+U (U = 2.7 eV on Mo)", "starting_structure": "a measured one from the Crystallography Open Database"}, "ground_state": {"method": "r²SCAN+U", "program": "dft", "energy_above_hull_meV_per_atom": 6, "magnetic_order": "antiferromagnetic", "kind_of_order_is_decided_in_this_method": false}, "notes_on_the_results": {"notes": ["The isotopes' scattering is by Tamura's formula, with each atom's density of modes from our own sum over 7,246 wavevectors, in place of phono3py's widths.", "The four-phonon rates are our own sum of the golden rule. Beside the quartic constants, their amplitude has the cubic ones in second order, which cancel much of the quartic term where stiff bonds swing.", "Resonances, which the three-phonon rates already count, are subtracted from the four-phonon ones, and a rate that then falls below zero is set to zero.", "The direction of the lowest principal value lies along the normal to a and b.", "The mean conductivity may not be converged, since in the relaxation-time approximation it changes by 15% between a coarser mesh of phonons and this one.", "The conductivity along b may not be converged, since the mesh of phonons has no more wavevectors along b than the coarser one that checks it.", "The value along a is rough, since in the relaxation-time approximation it changes by 28% between a coarser mesh of phonons and this one.", "The conductivity would be 11% higher without four-phonon scattering, and unchanged in the relaxation-time approximation.", "Our own correction for the longest sound waves, which phono3py's mesh samples poorly, gives 10% of the conductivity.", "The grains' walls are taken to scatter every phonon. The conductivity in grains includes 0.38 W/(m K) of tunnelling, which was calculated again with the walls' scattering added to the modes' widths. The values by axis within one grain include tunnelling.", "Tunnelling isn't calculated again for the mean values without four-phonon scattering and with one isotope of each element, but is held at 0.38 W/(m K).", "By the fitted force constants, the lowest optical mode at Γ is 38 cm⁻¹, moving the atoms mostly along b, with 77% of its kinetic energy on Ba and 13% on O; and the lowest mode of the waves that double the cell, at q = (1/2, 0, 0), is 30 cm⁻¹, with 90% of its kinetic energy on Ba. Under 40 cm⁻¹ the fit can be off by tens of cm⁻¹, and can hide a weak instability. A mode can be low because its atoms are heavy, so these shares needn't show which atom is held most loosely.", "A separate calculation of its harmonic spectrum, by frozen waves, found no imaginary mode at its own wavevectors.", "The remaining notes are on the crystal's structure and ground state.", "The crystal lies 6 meV per atom above another structure of this formula, one from the Materials Project in space group P2_1/c too but with its atoms arranged differently.", "The magnetic order is undecided, since the lowest states are too close to rank with confidence.", "The gap depends on the order: in r²SCAN+U and on the same k-points, another state, with a net moment of 1.0 μB per formula unit, has a gap that is 0.06 eV narrower."]}, "run_times": {"this_property": ["Drawing of randomly displaced supercells: 7 s on 4 vCPUs (AMD EPYC).", "r²SCAN+U single point, 74 runs (spin-polarised): from 21 s (138 atoms, 2 k-points) to 4.6 min (230 atoms, 2 k-points) on 16 vCPUs, summing to 91 min.", "PBEsol+U single point, 3 runs (46 atoms, spin-polarised): from 29 s (18 k-points) to 83 s (60 k-points) on 16 vCPUs (Intel Xeon), summing to 2.5 min.", "PBEsol+U search for the lowest filling of the orbitals (46 atoms, 6 k-points, spin-polarised, light settings): 2.3 min on 4 vCPUs (Intel Xeon).", "PBEsol+U relaxation (46 atoms, 18 k-points, spin-polarised, 8 steps): 95 s on 16 vCPUs (Intel Xeon).", "PBEsol+U single point with band energies, 3 runs (46 atoms, 60 k-points, spin-polarised): from 92 s (bands at 58 k-points) to 2.8 min (bands at 25 k-points) on 16 vCPUs, summing to 6.5 min.", "PBEsol+U DFPT permittivity and Born charges with their ground state (46 atoms, 36 k-points, further k-points of its own for the field's response, spin-polarised): 2.7 min on 16 vCPUs (Intel Xeon).", "phono3py and our own script, phonon Boltzmann transport with three-phonon scattering and randomly sampled four-phonon processes, after a fit of force constants to given forces (46 atoms, 105 three-phonon q-points): 38 min on 16 vCPUs (AMD EPYC).", "Together these used 38 vCPU-hours."]}}